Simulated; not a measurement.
{"formula": "SrRhF6", "space_group": "Fm-3m", "property": "magnetic ordering temperature, exchange couplings and magnons", "method": {"name": "r²SCAN fit to collinear orders' energies, with a classical Monte Carlo", "program": "The DFT code and UppASD 6.0.2", "known_error": "On insulators in our tests, it came within a quarter of the measured ordering temperature for 8 of 17, and was mostly too high."}, "notes": ["The couplings are from the energies of collinear orders, with the relaxed crystal held. 10 runs were made, in cells of up to 32 atoms. The k-meshes have 32 to 64 points. The order's distortion, which is averaged out of the structure, is left out of these runs too. It lowers the calculated order, so the model can understate that order's stability and its ordering temperature.", "The Curie–Weiss temperature is much rougher than an ordering temperature, and can have the wrong sign where couplings compete.", "With the same couplings, quantum spins S would have mean-field and Curie–Weiss temperatures (S + 1)/S times as large as these classical ones.", "The remaining notes are on the crystal's structure and ground state.", "r²SCAN can choose the wrong magnetic order, or give one to a crystal that really has none."], "caution": "Some of these results are doubtful; see the notes after them.", "values": {"neel_temperature_K": null}, "structure": {"cell": {"a": 8.626}, "sites": [["Sr", "4a", 0, 0, 0], ["Rh", "4b", 0.5, 0.5, 0.5], ["F", "24e", 0.2784, 0, 0]], "relaxed_in": "r²SCAN", "starting_structure": "a calculated one from the Alexandria database"}, "ground_state": {"method": "r²SCAN", "program": "dft", "energy_above_hull_meV_per_atom": 53, "magnetic_order": "antiferromagnetic"}, "notes_on_the_results": {"notes": ["Those differ slightly, which adds to the error of any difference between the runs, and can by itself fail a check.", "The fit is too poor for any of the figures below to be given as a value. Such a misfit comes from couplings of more than two spins, from orbitals that are filled differently in different orders, or from longer couplings than could be fitted.", "They are fitted to E = −Σ J e·e over pairs of unit vectors, so a positive J favours parallel spins. There are 2 couplings, out to 8.6 Å, which take in those of longer bonds. Of the couplings, 1 is too small to tell from none, and taken as none. The fit misses the energies by 41 meV per spin, where those energies span 120 meV per spin. The spins are Rh 1.0 μB, by the orders' net moments.", "The chief couplings in meV, each with the first atom's number of such neighbours and how their spins lie: Rh–Rh −5.73 (12 at 6.10 Å, 67% opposed).", "All of one atom's couplings add up to: Rh +22.9 meV. In such a sum each counts as positive where it favours this order. In the model, parallel spins lie 46 meV per spin above this order, with the structure held.", "In the model this order is stable against every small turn, so no spiral, canting or other order lies lower.", "In a classical Monte Carlo (UppASD) it orders at 29 K, against 89 K in mean field. In two directions or three the order has next to no stiffness against a slow twist, since its couplings are weak there, or cancel. The Monte Carlo's figure then rests on what little holds the order together, and on the shape of the sample that was simulated, so it isn't given as a value. Whether and where the real crystal orders would also depend on quantum fluctuations and on the anisotropy, which is left out. The Curie–Weiss temperature is −266 K for these classical spins.", "Magnons, by UppASD's linear spin-wave theory without anisotropy: their band is 92 meV wide, and long waves travel at 60 km/s in the fastest direction. The long waves' speed in the slowest direction couldn't be settled.", "The remaining notes are on the crystal's structure and ground state.", "The crystal lies 53 meV per atom above another structure of this formula, one built by analogy with a form of BaIrF₆, in space group R-3.", "Another structure of this formula, one from the Materials Project in space group R-3m, lies 47 meV per atom below the crystal.", "A distortion to a lower symmetry shifts atoms by up to 0.04 Å, which is averaged out in the structure that is given.", "Without a U, the gap in r²SCAN of a compound with moments on an open d shell can be several times too narrow.", "The ground state leaves out spin–orbit coupling, which is strong on Rh, and can change or remove the moments, and with them the order and any gap."]}, "run_times": {"this_property": ["r²SCAN single point, 2 runs (16 atoms, 64 k-points, spin-polarised): 17 to 20 s each on 4 vCPUs (AMD EPYC).", "r²SCAN single point, 4 runs (32 atoms, 36 k-points, spin-polarised): 12 to 21 s each on 16 vCPUs (AMD EPYC), summing to 60 s.", "r²SCAN single point, 2 runs (32 atoms, 32 k-points, spin-polarised): 24 to 47 s each on 16 vCPUs (AMD EPYC).", "r²SCAN single point, 2 runs (16 atoms, 64 k-points, spin-polarised): 32 to 43 s each on 4 vCPUs (AMD EPYC).", "UppASD, classical Heisenberg Monte Carlo temperature scan with the model's ground state and spin waves (2 spins and 12 couplings per cell, supercells of some thousands of spins): 26 s on 16 vCPUs (AMD EPYC).", "Together these used 49 vCPU-minutes."]}}